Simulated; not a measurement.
{"formula": "Zn2P2S6", "space_group": "P-1", "property": "orbital make-up of the electronic states", "method": {"name": "r²SCAN+rVV10, with Löwdin's projections of the states", "program": "our DFT code", "known_error": "In our tests on 61 crystals, our DFT code and VASP agreed within 0.05 eV on a centre and 1 point on a share nine times in ten, but another choice of orbitals often changes a share by 10 to 60% of itself, and typically moves a centre by 0.1 eV, or by 0.3 for an early metal's d and 0.7 for a metal's p."}, "notes": ["Our DFT code projects the states on free atoms' orbitals, made orthogonal by Löwdin's method, and our own script averages over energy, so counts and shares are approximate.", "A shell's centre is the mean energy of the middle 80% of its filled states, over all its element's atoms, and its marks are the means around their 10% and 90% points. Its count includes its share of the bonds, so a formally empty shell has one too.", "In our tests against measurement (in arXiv:1505.05245 and arXiv:2007.11150), r²SCAN put the d states of Zn and Cd 1.6 to 3.2 eV too high.", "Energies are from the valence-band top, and states are counted down to −17 eV. A shell may have gaps between its marks, so its centre is a mean and needn't be a level. Weight in a distant band can pull a mark far out, and the centre too.", "The shares of the highest filled and the lowest empty state are means over any states that are degenerate with them. Those within 0.3 eV can differ, since a flatter band nearby can outweigh that state.", "The remaining notes are on the crystal's structure and ground state.", "The gap in r²SCAN+rVV10 is typically 20 to 30% too narrow, by our tests."], "caution": "Some of these results are doubtful; see the notes after them.", "structure": {"cell": {"a": 5.964, "b": 6.075, "c": 7.211, "alpha": 99.45, "beta": 104.28, "gamma": 118.54}, "sites": [["Zn", "2i", 0.1631, 0.2561, 0.3784], ["P", "2i", 0.4621, 0.9334, 0.3346], ["S", "2i", 0.0854, 0.854, 0.19], ["S", "2i", 0.2476, 0.7691, 0.7253], ["S", "2i", 0.5046, 0.3922, 0.7094]], "relaxed_in": "r²SCAN+rVV10", "starting_structure": "a calculated one from the Alexandria database"}, "values": {"filled_shells": {"Zn 3d": {"electrons_per_atom": 10.0, "centre_eV": -6.37, "lower_mark_eV": -6.7, "upper_mark_eV": -5.6}, "P 3p": {"electrons_per_atom": 2.9, "centre_eV": null, "lower_mark_eV": null, "upper_mark_eV": -2.5}, "S 3p": {"electrons_per_atom": 4.7, "centre_eV": -2.63, "lower_mark_eV": -6.4, "upper_mark_eV": -0.6}}, "shares_within_0.3_eV_of_the_valence_band_top_percent": {"S 3p": 90, "P 3p": 3, "Zn 3d": 1, "the rest": 6}, "shares_within_0.3_eV_of_the_conduction_band_bottom_percent": {"S 3p": 38, "P 3p": 15, "the rest": 46}, "shares_of_the_highest_filled_state_percent": {"S 3p": 92, "P 3p": 2, "Zn 3d": 1, "the rest": 5}, "shares_of_the_lowest_empty_state_percent": {"S 3p": 47, "P 3p": 7, "the rest": 45}}, "ground_state": {"method": "r²SCAN+rVV10", "program": "our DFT code", "energy_above_hull_meV_per_atom": 1, "magnetic_order": "none"}, "notes_on_the_results": {"notes": ["Part of P 3p lies far down, among the s bands, which pull its lower mark down to −13.3 eV, and can pull its centre too, which comes out at −7.24 eV, so neither is given as a value.", "The rest of the states lies in shells that aren't named, such as most elements' outer s, or in no orbital, as between the atoms. At the conduction-band bottom it is so large that the named shells are a poor description. Most metals' empty p shells aren't projected on, so their neighbours' counts and shares take in part of that weight."]}, "run_times": {"this_property": ["Our DFT code, r²SCAN+rVV10 single point with density of states (10 atoms, 100 k-points, 1,188-point k-mesh for the density of states): 31 s on 16 vCPUs (AMD EPYC)."]}}